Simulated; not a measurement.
{"formula": "YPO4", "space_group": "I4_1/amd", "property": "the band gap in LAK, TASK, mTASK or HLE17, semilocal stand-ins for a hybrid", "method": {"name": "a meta-GGA made for gaps, starting from the crystal as relaxed in r²SCAN", "program": "VASP 6.6.1", "settings": {"functional": "mTASK"}, "run_in": "mTASK", "in_general": "Each meta-GGA is self-consistent on the ground state's structure and magnetic order, without spin–orbit coupling. Against measured gaps, our mean signed errors for s–p semiconductors and for insulators over 4.5 eV were: TASK +0.1 and −0.5 eV, mTASK +0.4 and +0.5, LAK −0.2 and −2.4, HLE17 −0.3 and −1.7, and r²SCAN −0.6 and −2.5. All were low for oxides with empty d shells, and TASK averaged −0.7 in oxides and fluorides. VASP gives the levels, and our own scripts find the band edges. Any check in GPAW calls Libxc through a wrapper of our own for LAK and HLE17, and makes some of its PAW files afresh."}, "structure": {"origin_choice": 2, "cell": {"a": 6.904, "c": 6.026}, "sites": [["Y", "4a", 0, 0.75, 0.125], ["P", "4b", 0, 0.25, 0.375], ["O", "16h", 0, 0.0754, 0.2157]], "relaxed_in": "r²SCAN", "starting_structure": "a measured one from the Crystallography Open Database"}, "values": {"band_gap_in_mTASK_in_eV": 8.32, "excess_of_the_least_direct_gap_over_the_band_gap_in_mTASK_in_eV": 0.21}, "notes_on_the_results": {"notes": ["Band gap in mTASK, by VASP, on the structure that r²SCAN gave: 8.32 eV, indirect, from Γ to a point near k = (0.36, 0.36, 0). The least direct gap is 8.53 eV, at a point near k = (0.19, 0.19, 0). Here k is in the reciprocal axes of the conventional cell.", "Band gap in r²SCAN itself, by our DFT code in the ground state: 6.59 eV, indirect, from Γ to a point near k = (0.36, 0.36, 0)."]}, "run_times": {"this_calculation": ["VASP, mTASK ground state and band-edge search (12 atoms, 4×4×4 k-mesh): 2.8 min on 16 vCPUs (Intel Xeon)."]}}